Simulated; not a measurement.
{"formula": "MnFeV4O12", "space_group": "C2", "property": "dielectric response", "method": {"name": "r²SCAN+U (U = 1.7 eV on Mn, 2.5 eV on Fe and 1 eV on V) finite displacements for the vibrations and the Born charges, by forces and Berry phases, and HSE06 perturbation theory for the electronic permittivity, at 0 K, in its magnetic order", "program": "dft", "known_error": "In our tests of this method on magnetic insulators in which HSE06 gave a value, most of them with a U, the electronic permittivity was typically 5% from the measured one (12 crystals, whose mean errors reached 10%), and the static one typically 7% (15, many measured at room temperature, whose mean errors reached 21%)."}, "notes": ["Perturbation theory here doesn't take r²SCAN with spin, so the electronic permittivity is HSE06's, on the same structure.", "The indices and the reflectance, at normal incidence, hold well below the gap and above the vibrations, and the polarisability is by Clausius and Mossotti's relation. A single permittivity is a mean over directions, and the single index and the reflectance follow from the mean electronic permittivity. The principal indices are listed lowest first, and the birefringence is their spread.", "Tensors have x along a and y in the plane of a and b, and a Born tensor is that of the atom at its site's listed position, with a row for each direction of the field. An element's sites are numbered in the structure's order.", "The listed frequencies are harmonic, at Γ and transverse, with each degenerate set given once. Stability away from Γ wasn't calculated.", "The static permittivity is for a cell that keeps its shape, so it leaves out any part from a piezoelectric strain.", "The remaining notes are on the crystal's structure and ground state.", "In our tests on oxides, the gap in r²SCAN with a U missed measured ones by 0.5 eV on average, and was about as often too wide as too narrow.", "r²SCAN+U can choose the wrong magnetic order, or give one to a crystal that really has none."], "caution": "Some of these results are doubtful; see the notes after them.", "structure": {"cell": {"a": 10.046, "b": 9.096, "c": 5.819, "beta": 110.56}, "sites": [["Mn", "2a", 0, -0.0004, 0], ["Fe", "2b", 0, 0.8239, 0.5], ["V", "4c", 0.2008, 0.5004, 0.4911], ["V", "4c", 0.2025, 0.3221, 0.9941], ["O", "4c", 0.1189, 0.8346, 0.8891], ["O", "4c", 0.1198, 0.9904, 0.399], ["O", "4c", 0.1374, 0.4165, 0.1986], ["O", "4c", 0.1404, 0.4039, 0.6992], ["O", "4c", 0.1437, 0.6714, 0.4689], ["O", "4c", 0.1508, 0.1493, 0.9745]], "relaxed_in": "r²SCAN+U (U = 1.7 eV on Mn, 2.5 eV on Fe and 1 eV on V)", "starting_structure": "a calculated one from the Materials Project"}, "values": {"static_permittivity": 8.85, "electronic_permittivity": 4.2, "ionic_permittivity": 4.65, "refractive_index": 2.05, "principal_refractive_indices": [2.031, 2.048, 2.067], "birefringence": 0.036, "reflectance_below_the_gap": 0.118, "electronic_polarisability_Å3_per_formula_unit": 30.7, "static_permittivity_tensor": [[8.03, 0, -0.58], [0, 7.75, 0], [-0.58, 0, 10.8]], "electronic_permittivity_tensor": [[4.21, 0, -0.03], [0, 4.12, 0], [-0.03, 0, 4.26]], "born_charges_e": [{"site": "Mn", "mean": 2.77, "tensor": [[3.15, 0, 0.4], [0, 2.79, 0], [0.22, 0, 2.35]]}, {"site": "Fe", "mean": 2.63, "tensor": [[3.15, 0, 0.15], [0, 2.7, 0], [0.35, 0, 2.04]]}, {"site": "V1", "mean": 4.32, "tensor": [[3.65, -0.86, -0.78], [-0.13, 3.89, 0.2], [-0.77, -0.4, 5.41]]}, {"site": "V2", "mean": 4.36, "tensor": [[3.68, 0.55, -0.57], [-0.03, 3.96, -0.01], [-0.71, 0.25, 5.44]]}, {"site": "O1", "mean": -1.66, "tensor": [[-2.57, 0.36, -0.76], [0.36, -1.0, -0.2], [-0.61, 0, -1.41]]}, {"site": "O2", "mean": -1.71, "tensor": [[-2.74, -0.36, -0.7], [-0.51, -1.03, 0.2], [-0.48, 0.05, -1.37]]}, {"site": "O3", "mean": -2.35, "tensor": [[-1.34, 0.86, 1.36], [0.62, -1.45, -1.6], [1.21, -2.15, -4.26]]}, {"site": "O4", "mean": -2.34, "tensor": [[-1.18, -0.73, 1.15], [-0.56, -1.42, 1.5], [1.27, 2.22, -4.41]]}, {"site": "O5", "mean": -1.66, "tensor": [[-1.4, 1.47, 0.07], [0.82, -2.78, -0.02], [-0.16, 0.53, -0.8]]}, {"site": "O6", "mean": -1.66, "tensor": [[-1.25, -1.27, -0.03], [-0.81, -2.91, -0.03], [-0.05, -0.36, -0.8]]}], "infrared_active_frequencies_cm-1": [67, 82, 88, 109, 115, 127, 129, 146, 154, 158, 166, 184, 194, 205, 212, 217, 226, 238, 263, 270, 270, 274, 284, 288, 292, 305, 323, 335, 341, 342, 356, 360, 371, 376, 392, 491, 535, 591, 592, 666, 673, 752, 785, 827, 866, 882, 897, 931, 933, 937, 951], "permittivity_that_each_adds": [0.01, 0.14, 0.01, 0.29, 0.04, 0.01, 0.0, 0.01, 0.29, 0.21, 0.0, 0.02, 0.0, 0.12, 0.05, 0.07, 0.01, 0.0, 0.0, 0.0, 0.28, 0.24, 0.12, 0.02, 0.0, 0.01, 0.33, 0.01, 0.0, 0.02, 0.0, 0.0, 0.0, 0.0, 0.12, 0.04, 0.0, 0.0, 0.0, 1.42, 0.0, 0.01, 0.08, 0.31, 0.0, 0.0, 0.24, 0.04, 0.0, 0.02, 0.03], "other_optical_frequencies_cm-1": [], "highest_polar_longitudinal_frequency_cm-1": 1013}, "ground_state": {"method": "r²SCAN+U", "program": "dft", "energy_above_hull_meV_per_atom": 8, "magnetic_order": "ferromagnetic"}, "notes_on_the_results": {"notes": ["Of the 4.65 that the ions add to the mean permittivity, 1.42 comes from the vibration at 666 cm⁻¹ (kinetic energy 80% O and 20% V). The lowest vibration that adds 0.1 or more is at 82 cm⁻¹ (83% O), and adds 0.14. The polar vibrations' mean frequency, weighted by what each adds and taken over inverse squares, is 220 cm⁻¹.", "The lowest optical vibration's kinetic energy is 55% O and 44% V, and the highest one's 75% O and 24% V.", "Where the gap without exact exchange is narrow or closed, as it is here, HSE06's electronic permittivity can be far off.", "For comparison, the crystal was relaxed again and calculated wholly in PBEsol, with a U of 3.5 eV on Fe, 3.9 eV on Mn and 2.4 eV on V. Its volume there is 0.5% larger. Its gap on the k-mesh is then 1.45 eV. That gives a mean electronic permittivity of 4.76 and a static one of 9.74, with the lowest vibration at 60 cm⁻¹. That relaxation, and any run in PBEsol with phonons or Berry phases, count in this record's times, but not in its values."]}, "run_times": {"this_property": ["r²SCAN+U finite-difference Γ-point phonons with their ground state (18 atoms, 96 k-points, spin-polarised): 21 min on 16 vCPUs (Intel Xeon).", "r²SCAN+U single point with Berry-phase polarisation, 55 runs (18 atoms, 252 k-points, spin-polarised): 50 s to 3.3 min each on 16 vCPUs, summing to 1.8 h.", "HSE06 single point (18 atoms, 36 k-points, spin-polarised): 10 min on 16 vCPUs (Intel Xeon).", "HSE06 DFPT permittivity and Born charges with their ground state (18 atoms, 36 k-points, further k-points of its own for the field's response, spin-polarised): 8.1 min on 32 vCPUs (Intel Xeon).", "PBEsol+U single point, 4 runs (18 atoms, spin-polarised): from 12 s (24 k-points, light settings) to 21 s (36 k-points) on 4 vCPUs (Intel Xeon), summing to 68 s.", "PBEsol+U single point (18 atoms, 168 k-points, spin-polarised): 32 s on 16 vCPUs (Intel Xeon).", "PBEsol+U search for the lowest filling of the orbitals, 2 runs (18 atoms, 12 k-points, spin-polarised, light settings): 13 s to 2.5 min each on 4 vCPUs (Intel Xeon).", "PBEsol+U relaxation (18 atoms, 36 k-points, spin-polarised, 5 steps): 21 s on 16 vCPUs (Intel Xeon).", "PBEsol+U single point with band energies, 3 runs (18 atoms, 168 k-points, spin-polarised): from 13 s (bands at 17 k-points) to 62 s (bands at 91 k-points) on 16 vCPUs, summing to 97 s.", "PBEsol+U DFPT Γ-point phonons, permittivity and Born charges with their ground state (18 atoms, 60 k-points, 120-point k-mesh for the field's response in a reduced basis, spin-polarised): 78 min on 16 vCPUs (Intel Xeon).", "Together these used 64 vCPU-hours."]}}